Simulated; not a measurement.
{"formula": "V4Mn2Zn3C3", "space_group": "C2/c", "property": "Bader charges", "method": {"name": "r²SCAN, with Bader's analysis of the density", "program": "our DFT code", "known_error": "In our tests on over 100 crystals, our DFT code's and VASP's mean charges of an element differed by 0.01 e in the median, and by about 0.3 e at most, in perchlorates, where our DFT code's match a calculation with all the electrons."}, "notes": ["A Bader charge is not an oxidation state: in a salt it's usually smaller, and in an alloy it also counts how the atoms share the space.", "Our own script averages the atoms' charges, and gives any maximum of the density on a bond between two like atoms of a non-metal or metalloid to those atoms.", "Electrons between the atoms, as in an electride, count as an atom's unless the density has a maximum there.", "The remaining notes are on the crystal's structure and ground state.", "r²SCAN can give a metal moments that are too large, or that the real one lacks, and can choose the wrong order."], "caution": "The crystal's structure or ground state is in some doubt; see the notes after the results.", "values": {"mean_charges_e": {"V": 1.23, "Mn": 0.69, "Zn": -0.42, "C": -1.68}, "mean_basin_volumes_Å3": {"V": 9.7, "Mn": 10.9, "Zn": 16.5, "C": 10.2}}, "structure": {"cell": {"a": 8.677, "b": 4.991, "c": 13.304, "beta": 102.59}, "sites": [["V", "8f", 0.1114, 0.0879, 0.0838], ["V", "8f", 0.224, 0.0814, 0.4162], ["Mn", "8f", 0.0528, 0.4175, 0.9128], ["Zn", "4e", 0, 0.9126, 0.25], ["Zn", "8f", 0.1639, 0.4197, 0.2506], ["C", "4c", 0.25, 0.25, 0], ["C", "8f", 0.0845, 0.2466, 0.5001]], "relaxed_in": "r²SCAN", "starting_structure": "a calculated one from the Open Quantum Materials Database"}, "ground_state": {"method": "r²SCAN", "program": "our DFT code", "energy_above_hull_meV_per_atom": 120, "magnetic_order": "ferromagnetic", "kind_of_order_is_decided_in_this_method": false}, "notes_on_the_results": {"notes": ["The remaining notes are on the crystal's structure and ground state.", "The magnetic order is undecided, since the lowest states are too close to rank with confidence."]}, "run_times": {"this_property": ["Our DFT code, r²SCAN single point with Bader charges (24 atoms, 300 k-points, spin-polarised): 3.0 min on 16 vCPUs (Intel Xeon)."]}}